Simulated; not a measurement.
{"formula": "GeS2", "space_group": "P2_1/c", "property": "point defect", "of": {"defect": "S vacancy", "site": ["S", "4e", 0.3332, 0.0257, 0.8006]}, "method": {"name": "r²SCAN+rVV10 supercell at one k-point, searched from several starting structures in PBEsol, corrected for its size, and set against HSE06's band edges", "program": "VASP 6.6.1, with our DFT code for the band edges and the permittivity, and pydefect 0.10.1 for the correction", "known_error": "Seven anion vacancies' levels were 0.6 eV from measured ones on average; formation energies were 0.5 eV off for Schottky and Frenkel pairs, nearly all in halides, and a like calculation of neutral oxygen vacancies was 0.8 eV off."}, "notes": ["The remaining notes are on the crystal's structure and ground state.", "A real form can lie above another if it is made at high pressure or temperature. DFT can also misrank two forms, as r²SCAN puts rutile above anatase, and hcp Co above bcc.", "The gap in r²SCAN+rVV10 is typically 20 to 30% too narrow, by our tests."], "caution": "Some of these results are doubtful; see the notes after them.", "structure": {"cell": {"a": 6.719, "b": 16.122, "c": 11.445, "beta": 90.79}, "sites": [["Ge", "4e", 0.1576, 0.1527, 0.279], ["Ge", "4e", 0.1734, 0.6925, 0.7761], ["Ge", "4e", 0.329, 0.1516, 0.7208], ["Ge", "4e", 0.3399, 0.5026, 0.7045], ["S", "4e", 0.0731, 0.1691, 0.5998], ["S", "4e", 0.1686, 0.6772, 0.2133], ["S", "4e", 0.1763, 0.6091, 0.622], ["S", "4e", 0.2213, 0.0364, 0.3779], ["S", "4e", 0.2727, 0.1129, 0.1053], ["S", "4e", 0.3293, 0.2442, 0.8633], ["S", "4e", 0.3332, 0.0257, 0.8006], ["S", "4e", 0.4202, 0.6677, 0.9019]], "relaxed_in": "r²SCAN+rVV10", "starting_structure": "a measured one from the Crystallography Open Database"}, "values": {"host_band_gap_eV": 3.47, "stable_charges": [2, 0, -1, -2], "transition_levels": [{"charges": "+2/0", "above_valence_band_eV": 0.62, "below_conduction_band_eV": 2.85}, {"charges": "0/-1", "above_valence_band_eV": 2.65, "below_conduction_band_eV": 0.82}, {"charges": "-1/-2", "above_valence_band_eV": 2.91, "below_conduction_band_eV": 0.56}], "formation_energy_with_fermi_level_at_valence_band_top_eV": {"+2": -0.33, "+1": 0.96, "0": 0.91, "-1": 3.56, "-2": 6.47}, "formation_energy_with_fermi_level_in_mid_gap_eV": 0.91, "growth_for_these_energies": {"favours_the_defect": "most", "chemical_potentials_from_elements_at_0_K_eV": {"S": -0.59}, "in_equilibrium_with": ["elemental Ge"]}, "opposite_growth": {"chemical_potentials_from_elements_at_0_K_eV": {"S": 0.0}, "in_equilibrium_with": ["elemental S"], "adds_to_formation_energy_eV": 0.59}, "unpaired_electrons": {"+2": 0, "0": 0, "-1": 1, "-2": 0}, "capture_of_a_carrier": {"charge_before": -1, "captures": "hole", "zero_phonon_line_eV": 2.65, "relaxation_energy_eV": 0.7, "mean_phonon_energy_meV": 26, "huang_rhys_factor": 26.8, "classical_barrier_to_nonradiative_capture_eV": 1.35, "emission_peak_if_radiative_eV": 1.95, "emission_width_at_300_K_eV": 0.47}}, "ground_state": {"method": "r²SCAN+rVV10", "program": "our DFT code", "energy_above_hull_meV_per_atom": 8, "magnetic_order": "none"}, "notes_on_the_results": {"notes": ["Charges from +2 to −2 were calculated, in a supercell of 96 atoms whose images lie 13.2 Å apart. There, at one mean-value k-point, away from Γ, VASP relaxed 16 defect structures with PBEsol, and then, with r²SCAN+rVV10, the best at each charge that the defect held. A relaxation stops, often at its first step in the second functional, once it is predicted to gain under 4 meV more in the first or 8 meV in the second, and that gain is counted. One that runs out of steps may have up to 50 meV left. The size correction (after Kumagai and Oba) uses a static permittivity of 4.2 to 8.0 by axis. Of three sites it is on the one that is lowest at a charge of +2, by 0.20 and 1.32 eV in PBEsol. Its other charges were started only there, and on another site its levels may differ. Of the eight sites that S has, only three were calculated.", "Aligned by the mean electrostatic potential, HSE06's valence-band top lies 0.42 eV below r²SCAN+rVV10's, and its conduction-band bottom 0.30 eV above r²SCAN+rVV10's, whose gap is 2.75 eV with the supercell's settings. Unless it is said below, a deep level stays put while those edges move, so its depth changes by that edge's shift.", "The level (+2/0) takes more than one electron at once (negative U), and there the charge +1 lies 0.66 eV higher.", "At a charge of +2, one Ge atom nearby moves 1.5 Å away from the site, and then has 4 S at 2.19 to 2.42 Å, while one other Ge atom moves 0.9 Å away from the site. At a charge of 0, its 2 nearest Ge (at first 2.23 Å away) move about 0.2 Å inwards. At a charge of −1, with one unpaired electron and 68% of the atoms' spin on two Ge and two S, its 2 nearest Ge (at first 2.23 Å away) move about 0.3 Å inwards. At a charge of −2, its 2 nearest Ge (at first 2.23 Å away) move about 0.35 Å inwards.", "At a charge of −1 the defect can capture a hole from the valence-band top, which frees 2.65 eV. The atoms then move, by 8.4 amu^½ Å in mass-weighted distance, and give 0.70 eV to phonons, so the emission peaks at 1.95 eV. Of that relaxation, 0.08 eV is the correction for the cell's size, mostly for the ions' polarisation beyond it. The motion and its forces are only those within the cell. By the forces that set off that motion, the phonons' mean energy is 26 meV, and so the Huang–Rhys factor is 27. That makes the band 0.32 eV wide at half its height in the cold, and 0.47 eV at 300 K. The two states' parabolas cross 1.4 eV up, which is the classical barrier to capture without light. Any error in HSE06's gap passes into these energies. Stiff modes rule the phonons' mean energy, so the Huang–Rhys factor is a lower bound. In our tests in GaN, this method's emission peaks were 0.15 to 0.9 eV too low.", "With the Fermi level less than 0.17 eV above the valence-band top, or less than 0.23 eV below the conduction-band bottom, its energy is below zero, so it would form until it had pushed the Fermi level back.", "Only the nearest neighbours are listed, so longer bonds may be left out. HSE06 often makes so wide a gap too narrow, by a few tenths of an eV or, in the widest, by over 2 eV, so levels may lie further from one edge or both than is given, and one just inside the true gap may be missed. The edges' error also passes into the formation energies of charged states, and of those with a shallow or localised carrier.", "The remaining notes are on the crystal's structure and ground state.", "The crystal lies 8 meV per atom above another structure of this formula, a measured one (COD 1528803) in space group I-42d, whose strongest bonds, judged by their lengths, form a three-dimensional network."]}, "run_times": {"this_property": ["Our DFT code, r²SCAN single point, 2 runs (48 atoms): 10 s (8 k-points) and 20 s (36 k-points) on 16 vCPUs (AMD EPYC).", "Our DFT code, r²SCAN single point with band energies, 3 runs (48 atoms): from 15 s (8 k-points, bands at 15 k-points) to 27 s (8 k-points, bands at 37 k-points) on 16 vCPUs (AMD EPYC), summing to 63 s.", "Our DFT code, HSE06 single point with band energies (48 atoms, 4 k-points, bands at 2 k-points): 3.3 min on 32 vCPUs (AMD EPYC).", "Our DFT code, r²SCAN DFPT Γ-point phonons, permittivity and Born charges with their ground state (48 atoms, 16 k-points, 16-point k-mesh for the density and further k-points of its own for the field's response): 8.4 min on 16 vCPUs (AMD EPYC).", "pydefect, finite-size charge corrections, 17 runs: 2 to 3 s each on 4 vCPUs, summing to 44 s.", "Its runs, timed or not, include those on the perfect crystal, and any on an element, but not those behind its hull of competing phases."]}}